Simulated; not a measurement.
{"material": "amorphous Zr₀.₈Hf₀.₂O₁.₂₂N₀.₅₂ on Ge", "family": "amorphous insulators on silicon, germanium and other cubic channels", "design": {"channel": "Ge", "host": "Zr", "guest": "Hf", "share": 0.2, "nitrogen": 0.3}, "what": "one cell of amorphous Zr₀.₈Hf₀.₂O₁.₂₂N₀.₅₂", "formula": "Hf7Zr28N18O43", "method": "Quenched from the melt with the learned potential PET-MAD, which also gave the vibrations, and relaxed with its cell in r²SCAN (our DFT code). The gap with vibrations is from one snapshot, so its difference from the gap at rest is noisy. A gap is at Γ. It passes over one filled level for every 20 anions, and up to as many empty ones that are spread over fewer than ten atoms. The optical permittivity is from r²SCAN in VASP.", "check_against_measurements": {"summary": "This method failed its check, against internal photoemission from one group on 12 channels and photoemission from seven groups on silicon. Between channels, a change in the insulator's conduction edge over the channel's valence edge was 0.68 eV off (root mean square), where 0.5 was allowed and predicting no change gives 0.70. A change of insulator was 0.69 eV off for electrons, against 0.64, and 0.87 for holes, against 0.92. Without silica, both were about twice as far off as predicting no change. Against internal photoemission, the conduction edges of insulators other than silica lay 0.5 eV too low on silicon, on average, and 0.5 eV too high on germanium. Barriers for holes were 0.7 eV too high on average, and Al₂O₃'s and HfO₂'s on silicon 0.9 to 2.3 eV too high. Nine of the alloy channels weren't compared, SiGe among them. The channel's gap, which the barrier for electrons subtracts, is unchecked, as are the density, the permittivity and the bonds.", "properties": {}}, "caveats": ["By our own rule, a cell is partly crystallised if its cations' strongest Bragg peak is over half a perfect crystal's. Glassy ones have 0.15 to 0.4 of it, and some lie between.", "The hybrid's gaps of these glasses can miss those of real films by about 2 eV either way. Silica's is 9.9 eV against a measured 8.9 (Afanas'ev and Stesmans, 2000)."], "quench_ps": 14.1, "partly_crystallised": false, "density_g_cm3": 6.163, "optical_permittivity_zz": 5.531, "gap_ev": {"r2scan": 2.992, "hse06": 3.794, "dielectric_dependent_pbe0": 3.997, "dielectric_dependent_pbe0_with_vibrations": 4.04}, "cations": {"Hf": {"anions_around": 6.0, "median_bond_angstrom": 2.116}, "Zr": {"anions_around": 6.071, "median_bond_angstrom": 2.145}}, "largest_force_left_ev_angstrom": 0.018, "structure_from_learned_potential": {"lattice_angstrom": [[10.833, 0.0, 0.0], [0.0, 10.833, 0.0], [0.0, 0.0, 10.833]], "sites_fractional": [["O", 0.6072, 0.8899, 0.352], ["Zr", 0.0736, 0.5449, 0.2407], ["O", 0.9316, 0.4782, 0.1201], ["O", 0.5218, 0.0929, 0.5065], ["Zr", 0.6029, 0.2389, 0.1854], ["O", 0.9478, 0.4034, 0.8371], ["N", 0.5452, 0.1879, 0.7493], ["Zr", 0.6151, 0.7178, 0.4561], ["N", 0.1786, 0.5244, 0.0835], ["O", 0.8064, 0.2405, 0.6043], ["N", 0.2616, 0.1188, 0.4496], ["O", 0.5212, 0.6266, 0.5833], ["O", 0.3648, 0.9846, 0.24], ["O", 0.595, 0.0525, 0.1532], ["Hf", 0.5467, 0.4724, 0.9284], ["Zr", 0.1964, 0.945, 0.882], ["O", 0.9696, 0.2066, 0.344], ["O", 0.4167, 0.7628, 0.3805], ["Zr", 0.9601, 0.7971, 0.0332], ["Zr", 0.1576, 0.9901, 0.5471], ["N", 0.1513, 0.8677, 0.3758], ["O", 0.6082, 0.6208, 0.2878], ["Zr", 0.7189, 0.9011, 0.2036], ["Zr", 0.8202, 0.5453, 0.8228], ["Zr", 0.9908, 0.2617, 0.7123], ["N", 0.288, 0.5801, 0.2963], ["O", 0.7328, 0.2022, 0.3303], ["O", 0.7639, 0.9875, 0.6005], ["N", 0.0511, 0.3946, 0.5828], ["N", 0.8385, 0.7438, 0.2017], ["O", 0.1508, 0.3716, 0.2881], ["O", 0.1633, 0.2888, 0.7949], ["Zr", 0.8461, 0.8195, 0.6404], ["Hf", 0.3112, 0.4151, 0.1761], ["O", 0.705, 0.3958, 0.1873], ["Zr", 0.3854, 0.2313, 0.8835], ["O", 0.3491, 0.0477, 0.9481], ["O", 0.0282, 0.8513, 0.843], ["Zr", 0.7505, 0.5788, 0.1586], ["Zr", 0.685, 0.1977, 0.8981], ["O", 0.3104, 0.872, 0.5665], ["O", 0.9539, 0.6455, 0.9269], ["O", 0.2891, 0.3548, 0.5267], ["O", 0.6848, 0.0145, 0.8559], ["Zr", 0.3043, 0.6316, 0.9663], ["Zr", 0.8394, 0.1164, 0.4556], ["N", 0.6928, 0.3846, 0.834], ["N", 0.3228, 0.7902, 0.0873], ["Zr", 0.2413, 0.6974, 0.4425], ["Zr", 0.0969, 0.4001, 0.9662], ["Zr", 0.9186, 0.5245, 0.5204], ["N", 0.8075, 0.7231, 0.4836], ["O", 0.7821, 0.1956, 0.0794], ["Zr", 0.4173, 0.7401, 0.6851], ["O", 0.2641, 0.7796, 0.8303], ["Hf", 0.2433, 0.4426, 0.6879], ["Zr", 0.4292, 0.9506, 0.4274], ["O", 0.7481, 0.7366, 0.7799], ["Zr", 0.9574, 0.802, 0.3645], ["O", 0.0536, 0.6349, 0.4161], ["Zr", 0.1274, 0.2666, 0.4439], ["Hf", 0.6583, 0.3386, 0.6504], ["O", 0.0049, 0.8687, 0.563], ["N", 0.5303, 0.2687, 0.0013], ["Zr", 0.6117, 0.76, 0.9081], ["Hf", 0.8805, 0.3137, 0.2148], ["O", 0.9474, 0.6403, 0.6769], ["Hf", 0.4408, 0.6747, 0.2116], ["Zr", 0.4244, 0.2489, 0.4567], ["Zr", 0.1973, 0.8924, 0.1939], ["N", 0.4739, 0.6376, 0.8526], ["N", 0.4369, 0.5284, 0.0838], ["N", 0.1758, 0.5379, 0.8455], ["O", 0.07, 0.7425, 0.1826], ["Zr", 0.9407, 0.0982, 0.0159], ["O", 0.8628, 0.9644, 0.3381], ["N", 0.6968, 0.5899, 0.9786], ["Zr", 0.4536, 0.9541, 0.0786], ["N", 0.5796, 0.8096, 0.0928], ["N", 0.244, 0.6288, 0.6232], ["O", 0.8365, 0.9405, 0.0487], ["O", 0.5484, 0.3659, 0.5124], ["Hf", 0.5947, 0.0099, 0.6941], ["O", 0.2675, 0.3073, 0.0203], ["O", 0.4377, 0.2869, 0.2707], ["O", 0.9014, 0.1527, 0.8494], ["O", 0.7716, 0.4911, 0.6311], ["O", 0.0203, 0.1347, 0.5598], ["O", 0.3993, 0.4004, 0.7975], ["O", 0.542, 0.8591, 0.5756], ["Zr", 0.1032, 0.6861, 0.764], ["O", 0.1834, 0.0362, 0.7311], ["O", 0.9015, 0.4574, 0.3466], ["N", 0.0899, 0.9686, 0.0517], ["O", 0.0146, 0.2533, 0.0852], ["O", 0.4982, 0.8794, 0.8018]]}, "structure_after_r2scan": {"lattice_angstrom": [[10.878, 0.247, 0.089], [0.247, 10.799, 0.105], [0.089, 0.105, 10.887]], "sites_fractional": [["O", 0.6004, 0.8881, 0.3469], ["Zr", 0.0849, 0.5403, 0.2482], ["O", 0.932, 0.4876, 0.1472], ["O", 0.5148, 0.0922, 0.5057], ["Zr", 0.6118, 0.2489, 0.1744], ["O", 0.9556, 0.3963, 0.8467], ["N", 0.5417, 0.1868, 0.7484], ["Zr", 0.6223, 0.7155, 0.4468], ["N", 0.1771, 0.5287, 0.0808], ["O", 0.7785, 0.2288, 0.5929], ["N", 0.2561, 0.1186, 0.455], ["O", 0.5352, 0.6235, 0.578], ["O", 0.3564, 0.985, 0.2432], ["O", 0.585, 0.0618, 0.1602], ["Hf", 0.54, 0.4712, 0.922], ["Zr", 0.1946, 0.9493, 0.8883], ["O", 0.9773, 0.1908, 0.338], ["O", 0.4101, 0.7635, 0.3783], ["Zr", 0.9579, 0.796, 0.0428], ["Zr", 0.1498, 0.9874, 0.5446], ["N", 0.1333, 0.8737, 0.3828], ["O", 0.6091, 0.6265, 0.2786], ["Zr", 0.714, 0.9111, 0.2014], ["Zr", 0.8193, 0.5335, 0.8246], ["Zr", 0.0243, 0.2356, 0.7281], ["N", 0.2869, 0.5827, 0.2938], ["O", 0.74, 0.2081, 0.3218], ["O", 0.7668, 0.9776, 0.5904], ["N", 0.0596, 0.3816, 0.6009], ["N", 0.8328, 0.7486, 0.2093], ["O", 0.1678, 0.3668, 0.2866], ["O", 0.1852, 0.2874, 0.8066], ["Zr", 0.8469, 0.8109, 0.6435], ["Hf", 0.3187, 0.4093, 0.1667], ["O", 0.7127, 0.407, 0.1862], ["Zr", 0.3897, 0.2301, 0.8744], ["O", 0.3506, 0.0472, 0.9385], ["O", 0.0436, 0.8265, 0.8732], ["Zr", 0.7594, 0.587, 0.1363], ["Zr", 0.6871, 0.1945, 0.8859], ["O", 0.3067, 0.8768, 0.5687], ["O", 0.8957, 0.6462, 0.9713], ["O", 0.2849, 0.3554, 0.5247], ["O", 0.694, 0.0101, 0.8397], ["Zr", 0.2978, 0.6412, 0.9621], ["Zr", 0.8387, 0.1174, 0.4538], ["N", 0.6912, 0.3825, 0.8262], ["N", 0.3207, 0.7973, 0.0854], ["Zr", 0.2396, 0.699, 0.439], ["Zr", 0.1059, 0.4028, 0.965], ["Zr", 0.931, 0.5197, 0.5326], ["N", 0.8157, 0.7169, 0.487], ["O", 0.7758, 0.1973, 0.0718], ["Zr", 0.4245, 0.7404, 0.6776], ["O", 0.2685, 0.7894, 0.817], ["Hf", 0.2451, 0.4434, 0.686], ["Zr", 0.4255, 0.9526, 0.4284], ["O", 0.7422, 0.7296, 0.7727], ["Zr", 0.9454, 0.7953, 0.356], ["O", 0.0561, 0.6318, 0.4196], ["Zr", 0.1204, 0.2679, 0.4432], ["Hf", 0.6525, 0.3504, 0.641], ["O", 0.026, 0.846, 0.6123], ["N", 0.5308, 0.27, 0.9958], ["Zr", 0.6068, 0.7581, 0.9024], ["Hf", 0.8845, 0.3179, 0.225], ["O", 0.9508, 0.6277, 0.6964], ["Hf", 0.4367, 0.6718, 0.2106], ["Zr", 0.4216, 0.253, 0.4512], ["Zr", 0.1921, 0.8981, 0.1988], ["N", 0.4659, 0.641, 0.848], ["N", 0.4315, 0.533, 0.0782], ["N", 0.1694, 0.5482, 0.8405], ["O", 0.0698, 0.7463, 0.1899], ["Zr", 0.9407, 0.1065, 0.021], ["O", 0.8526, 0.9608, 0.3405], ["N", 0.6786, 0.5815, 0.9685], ["Zr", 0.4502, 0.9626, 0.0817], ["N", 0.5839, 0.8222, 0.0829], ["N", 0.2565, 0.6279, 0.6162], ["O", 0.8414, 0.9493, 0.0556], ["O", 0.5402, 0.3667, 0.5041], ["Hf", 0.597, 0.009, 0.6855], ["O", 0.2719, 0.3068, 0.0234], ["O", 0.4441, 0.291, 0.2669], ["O", 0.9022, 0.1536, 0.8503], ["O", 0.7772, 0.4861, 0.6269], ["O", 0.0121, 0.1335, 0.5597], ["O", 0.4006, 0.4037, 0.7893], ["O", 0.5418, 0.8566, 0.5666], ["Zr", 0.1147, 0.7014, 0.7401], ["O", 0.1437, 0.0543, 0.7468], ["O", 0.9351, 0.4295, 0.3714], ["N", 0.0945, 0.9809, 0.0557], ["O", 0.0087, 0.2632, 0.085], ["O", 0.5016, 0.8801, 0.7892]]}, "run_times": ["r²SCAN and HSE06 on the channel's crystal in our DFT code (8 atoms): 44 s on 16 vCPUs (Intel Xeon).", "melt, quench and vibrations of the glass with PET-MAD, 6 runs (96 atoms): 1,234 to 2,062 s each on 4 vCPUs (AMD EPYC, Intel Xeon).", "r²SCAN relaxation of the glass in our DFT code, 6 runs (96 atoms): 210 to 703 s each on 16 vCPUs (AMD EPYC, Intel Xeon).", "levels of the glass in our DFT code, once with HSE06 and twice with dielectric-dependent PBE0, 6 runs (96 atoms): 245 to 537 s each on 16 vCPUs (AMD EPYC, Intel Xeon).", "melt and quench of the insulator on the channel with PET-MAD, 10 runs (228 atoms): 616 to 1,154 s each on 16 vCPUs (AMD EPYC, Intel Xeon).", "r²SCAN relaxation of the stack in our DFT code, 10 runs (228 atoms): 273 to 1,086 s each on 16 vCPUs (AMD EPYC, Intel Xeon)."]}